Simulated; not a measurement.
{"formula": "Ba2Cu2S3", "space_group": "C2/m", "property": "band gap", "method": {"name": "HSE06, without phonons or spin–orbit coupling, but for the values that name the coupling", "program": "dft", "known_error": "In our tests on 80 compounds of Cu or Ag, HSE06 missed the measured gap by 0.35 eV on average, and was usually too narrow."}, "notes": ["HSE06's band edges were sought on its k-mesh, at points where the ground state's bands lie at or near their edges, and where its own levels pointed to a narrower gap. So a place that symmetry doesn't fix is usually taken from those bands, and is only rough.", "Coordinates of k are in the reciprocal axes of the conventional cell."], "values": {"band_gap_eV": 1.51, "gap_type": "indirect", "valence_top_at": "zone-boundary point k = (0, 0, 0.5)", "conduction_bottom_at": "near k = (1, 0.4, 0)", "least_direct_gap_eV": 1.98, "least_direct_gap_at": "Γ", "band_gap_with_spin_orbit_eV": 1.49}, "structure": {"cell": {"a": 13.72, "b": 4.12, "c": 6.376, "beta": 99.47}, "sites": [["Ba", "4i", 0.3552, 0, 0.7706], ["Cu", "4i", 0.1124, 0, 0.7707], ["S", "2a", 0, 0, 0], ["S", "4i", 0.3255, 0, 0.2758]], "relaxed_in": "r²SCAN+rVV10", "starting_structure": "a calculated one from the Alexandria database"}, "ground_state": {"method": "r²SCAN+rVV10", "program": "dft", "energy_above_hull_meV_per_atom": 83, "band_gap_eV": 0.65, "magnetic_order": "none"}, "notes_on_the_results": {"notes": ["The gap with spin–orbit coupling is HSE06's, less the 0.02 eV that the coupling takes from the gap in r²SCAN on this structure."]}, "run_times": {"this_property": ["HSE06 single point with band energies (7 atoms, 100 k-points, bands at 2 k-points): 25 s on 16 vCPUs (AMD EPYC).", "r²SCAN single point, 2 runs (7 atoms): 9 s (72 k-points) and 14 s (225 k-points) on 4 vCPUs (AMD EPYC).", "r²SCAN single point with band energies (7 atoms, 128 k-points, bands at 227 k-points): 13 s on 16 vCPUs (AMD EPYC).", "r²SCAN single point with band energies, 2 runs (7 atoms, 128 k-points): 12 s (bands at 29 k-points) and 12 s (bands at 15 k-points) on 4 vCPUs (AMD EPYC).", "r²SCAN+SOC single point with band energies (7 atoms, 100 k-points, with a search for the band edges over many further k-points): 14 s on 16 vCPUs (AMD EPYC).", "Together these used 17 vCPU-minutes.", "Of these, the runs added for a study of the band edges with spin–orbit coupling (methods run: r²SCAN, r²SCAN+SOC) used 10 vCPU-minutes.", "A calculation may also rest on runs that weren't added for it."]}}